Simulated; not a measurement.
{"formula": "LiNbO3", "space_group": "R-3", "property": "point defect", "of": {"defect": "interstitial O"}, "method": {"name": "r²SCAN supercell at one k-point, searched from several starting structures in PBEsol, relaxed in VASP, given its energies by single points in our DFT code, corrected for its size, and set against HSE06's band edges", "program": "VASP 6.6.1 for the supercells' structures, with our DFT code for their energies, our DFT code for the band edges and the permittivity, and pydefect 0.10.1 for the correction", "known_error": "This sort of defect wasn't checked systematically, but donors' levels deeper than 0.1 eV were 0.4 eV from measured ones on average, and anion vacancies' 0.6 eV; formation energies were 0.5 eV off for Schottky and Frenkel pairs, nearly all in halides, and a like calculation of neutral oxygen vacancies was 0.8 eV off. All those tests but the oxygen vacancies' had VASP's energies for the supercells, and not our DFT code's. The cells weren't relaxed again in our DFT code, which would usually change the energies only slightly. A capture's relaxation and emission peak are more sensitive to that."}, "notes": ["Charges from +4 to −2 were calculated, in a supercell of 80 atoms whose images lie 10.4 Å apart. There, at one mean-value k-point, away from Γ, VASP relaxed 26 defect structures with PBEsol, and then, with r²SCAN, the best at each charge that the defect held. A relaxation stops, often at its first step in the second functional, once it is predicted to gain under 4 meV more in the first or 8 meV in the second, and that gain is counted. One that runs out of steps may have up to 50 meV left. The size correction (after Kumagai and Oba) uses a static permittivity of 11 to 27 by axis.", "The remaining notes are on the crystal's structure and ground state.", "A real form can lie above another if it is made at high pressure or temperature. DFT can also misrank two forms, as r²SCAN puts rutile above anatase, and hcp Co above bcc.", "In a wide-gap oxide of Ti, V, Nb, Ta, Mo or W, the gap in r²SCAN is typically 0 to 15% below the measured edge of absorption, by our tests."], "structure": {"cell": {"a": 5.209, "c": 14.218}, "sites": [["Li", "6c", 0, 0, 0.1432], ["Nb", "6c", 0, 0, 0.3562], ["O", "18f", 0.0289, 0.3173, 0.2556]], "relaxed_in": "r²SCAN", "starting_structure": "a measured one from the Crystallography Open Database"}, "values": {"host_band_gap_eV": 5.5, "stable_charges": [4, 3, 2, 1, 0, -2], "transition_levels": [{"charges": "+4/+3", "above_valence_band_eV": 0.74, "below_conduction_band_eV": 4.76}, {"charges": "+3/+2", "above_valence_band_eV": 1.18, "below_conduction_band_eV": 4.32}, {"charges": "+2/+1", "above_valence_band_eV": 1.26, "below_conduction_band_eV": 4.24}, {"charges": "+1/0", "above_valence_band_eV": 1.59, "below_conduction_band_eV": 3.9}, {"charges": "0/-2", "above_valence_band_eV": 3.54, "below_conduction_band_eV": 1.96}], "formation_energy_with_fermi_level_at_valence_band_top_eV": {"+4": null, "+3": -1.71, "+2": -0.54, "+1": 0.72, "0": 2.32, "-1": 6.03, "-2": 9.39}, "formation_energy_with_fermi_level_in_mid_gap_eV": 2.32, "growth_for_these_energies": {"favours_the_defect": "most", "chemical_potentials_from_elements_at_0_K_eV": {"O": -1.14}, "in_equilibrium_with": ["solid Li₃NbO₄ from the Materials Project", "solid LiNb₃O₈ from the Materials Project", "solid Li₁₇Nb₁₈O₅₄ from the Materials Project"]}, "opposite_growth": {"chemical_potentials_from_elements_at_0_K_eV": {"O": -3.42}, "in_equilibrium_with": ["solid Li₃NbO₄ from the Materials Project", "solid LiNb₃O₈ from the Materials Project", "solid LiNbO₂ from the Materials Project"], "adds_to_formation_energy_eV": 2.28}, "unpaired_electrons": {"+4": 0, "+3": 1, "+2": 0, "+1": 1, "0": 0, "-2": 0}, "capture_of_a_carrier": {"charge_before": -2, "captures": "hole", "zero_phonon_line_eV": 3.36, "relaxation_energy_eV": 1.41, "mean_phonon_energy_meV": 54, "huang_rhys_factor": 26.3, "classical_barrier_to_nonradiative_capture_eV": 0.67, "emission_peak_if_radiative_eV": 1.95, "emission_width_at_300_K_eV": 0.74}}, "ground_state": {"method": "r²SCAN", "program": "our DFT code", "energy_above_hull_meV_per_atom": 31, "magnetic_order": "none"}, "notes_on_the_results": {"notes": ["Aligned by the mean electrostatic potential, HSE06's valence-band top lies 0.72 eV below r²SCAN's, and its conduction-band bottom 0.42 eV above r²SCAN's, whose gap is 4.36 eV with the supercell's settings. Unless it is said below, a deep level stays put while those edges move, so its depth changes by that edge's shift.", "The formation energies and levels are from single points in our DFT code with r²SCAN, at the same k-point, on the structures that VASP relaxed: the perfect cell's and the defect's at charges of +4, +3, +2, +1, 0, −1 and −2. The elements' energies are our DFT code's too, as the chemical potentials are. The structures, the spins, the orbitals that decide which states count and the relaxation that follows a capture are VASP's. So are r²SCAN's own gap and band edges above, and the energy by which the perfect crystal traps a carrier, which therefore compares only roughly with the energies here.", "The level (0/−2) takes more than one electron at once (negative U), and there the charge −1 lies 0.18 eV higher.", "At a charge of −2, it has 2 Li at 1.97 to 2.01 Å, 2 Nb at 2.06 Å and 3 O at 2.24 to 2.39 Å, and one O atom has moved 0.8 Å away from it. At a charge of 0, it has 1 O at 1.48 Å. At a charge of +1, with one unpaired electron and 77% of the atoms' spin on two O, it has 1 O at 1.36 Å. At a charge of +2, it has 2 O at 1.47 to 1.50 Å. At a charge of +3, with one unpaired electron and 83% of the atoms' spin on three O, it has 2 O at 1.37 Å.", "These energies put the crystal 4 meV per atom above its competing phases of other formulas, which is within the functional's error, so it is taken as level with them, which narrows the chemical potentials' range or fixes them. From its element at 0 K, whatever else that would form, it costs 1.14 eV less.", "At a charge of −2 the defect can capture a hole from the valence-band top, which frees 3.36 eV. The atoms then move, by 2.4 amu^½ Å in mass-weighted distance, and give 1.41 eV to phonons, so the emission peaks at 1.95 eV. Of that relaxation, 0.39 eV is the correction for the cell's size, mostly for the ions' polarisation beyond it. The motion and its forces are only those within the cell. By the forces that set off that motion, the phonons' mean energy is 54 meV, and so the Huang–Rhys factor is 26. That makes the band 0.65 eV wide at half its height in the cold, and 0.74 eV at 300 K. The two states' parabolas cross 0.67 eV up, which is the classical barrier to capture without light. Any error in HSE06's gap passes into these energies. This capture is at the level (−1/−2), 3.36 eV above the valence-band top and 2.14 eV below the conduction-band bottom. That isn't among the levels above, since the state at a charge of −1 misses being stable by 0.18 eV where it comes nearest. In that state, with one unpaired electron and 86% of the atoms' spin on two O, it has 2 O at 1.96 to 2.37 Å, 2 Li at 2.02 to 2.30 Å and 2 Nb at 2.04 to 2.19 Å, and one O atom has moved 0.7 Å away from it. Stiff modes rule the phonons' mean energy, so the Huang–Rhys factor is a lower bound. The hole is taken from its band's edge, though by this method it first traps itself in this crystal, by 0.77 eV, which would lower the zero-phonon line by as much. In our tests in GaN, this method's emission peaks were 0.15 to 0.9 eV too low.", "O₂ is taken as no richer than at 1000 K and 1 bar, and all else is at 0 K. With the Fermi level near enough to the valence-band top, or less than 0.80 eV below the conduction-band bottom, its energy may be below zero, and if so it would form until it had pushed the Fermi level back.", "By this method, the last hole at a charge of +4 is bound hardly more deeply, if at all, than one that traps itself in the perfect crystal, which gains 0.77 eV with its self-interaction avoided. So it may belong or pass to the host, and that charge may not be stable. The charge +2 is stable by only 0.04 eV, which is within this method's error, so it may not be stable at all. Its structure at a charge of +4 isn't described here, and may differ by bonds that are broken or made. Each charge's spin was chosen at a k-point that splits degenerate levels, and in PBEsol unless another came close there, so a higher one may be the true one. Only its likeliest places were calculated, so a lower one may have been missed. Only the nearest neighbours are listed, so longer bonds may be left out. In such a compound of Nb, HSE06's gap may be too wide as well as too narrow, and the levels' depths err with it. The edges' error also passes into the formation energies of charged states, and of those with a shallow or localised carrier.", "At one or more charges, the potentials at the distant atoms, on which the correction for the supercell's size is aligned, disagree among themselves. So that correction is unusually uncertain there, and the values that it's likeliest to spoil aren't given.", "The remaining notes are on the crystal's structure and ground state.", "The crystal lies 31 meV per atom above another structure of this formula, a measured one (COD 2101175) in space group R3c."]}, "run_times": {"this_property": ["Our DFT code, r²SCAN single point, 9 runs: from 4 s (10 atoms, 98 k-points) to 83 s (81 atoms, 1 k-point, spin-polarised, charged cell) on 4 vCPUs, summing to 6.7 min.", "Our DFT code, HSE06 single point with band energies (10 atoms, 4×4×4 k-mesh, bands at 3 k-points): 20 s on 16 vCPUs (AMD EPYC).", "Our DFT code, r²SCAN single point with band energies (10 atoms, 196 k-points, bands at 4 k-points): 6 s on 4 vCPUs (AMD EPYC).", "Our DFT code, r²SCAN DFPT Γ-point phonons, permittivity and Born charges with their ground state (10 atoms, 98 k-points, further k-points of its own for the field's response): 13 s on 16 vCPUs (AMD EPYC).", "pydefect, finite-size charge corrections, 29 runs: 2 to 4 s each on 4 vCPUs, summing to 73 s.", "Its runs, timed or not, include those on the perfect crystal, and any on an element, but not those behind its hull of competing phases."]}}